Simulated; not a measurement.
{"series": "on β-Si₃N₄(10-10) with 4.5 NH₂ and 4.5 NH per nm²: HY replaces a surface NH₂ with Y, releasing NH₃", "what_changes": "the molecule HY", "about": "These values are gathered from the members' own records, and the series may have further members that aren't given here. A pair of members is compared in the methods that have both. The methods disagree on it if two put it in opposite orders, each by more than any stated margin, and it's otherwise too close to tell if one is within that margin. Signs are counted likewise. A percentage is null where the mean size is within the margin. Agreement between methods doesn't show that they're right.", "quantities": [{"quantity": "the barrier from the lowest earlier minimum on the surface to the saddle, in eV", "methods_and_checks": ["Plane-wave PAW DFT on slabs in the DFT code, with no zero-point terms. A learned potential proposed the structures, r²SCAN+rVV10 converged them, and any other method is a single point on those. This sort of step hasn't been checked against measurements. Where 17 of our saddles' energies from the gas were set against experiments, mostly for small molecules on silicon and metals, r²SCAN+rVV10 was off by 0.38 eV on average (70% of their mean size), and too low in 16. On the same structures the error was 0.30 eV (55%) in rev-vdW-DF2, 0.28 eV (51%) in RPBE. RPBE has no dispersion term, so can put a state that dispersion binds, as it does a large adsorbed molecule, far too high. The methods' agreement is therefore also counted without it. A value “on a cluster” is a hybrid's on the slab, corrected to the named method on a cluster that is cut from it, and so isn't independent of that hybrid's."], "members": [{"member": "HCOOH", "note": "Its own record lists a doubt.", "r²SCAN+rVV10": 0.99, "CCSD(T) on a cluster": 0.99, "HSE06-D3(BJ)": 1.06, "rev-vdW-DF2": 0.95, "RPBE": 1.15, "ωB97M-V": 0.92}, {"member": "H₂S", "r²SCAN+rVV10": 0.98, "CCSD(T) on a cluster": 0.99, "HSE06-D3(BJ)": 0.99, "rev-vdW-DF2": 0.92, "RPBE": 1.05, "ωB97M-V": 0.91}], "agreement": {"margin": 0.03, "all methods but CCSD(T) on a cluster and RPBE": {"on_each_member's_sign": {"agree": 2, "disagree": 0}, "on_each_pair's_order": {"agree": 0, "disagree": 0, "too_close_to_tell": 1}}, "all methods": {"on_each_member's_sign": {"agree": 2, "disagree": 0}, "on_each_pair's_order": {"agree": 0, "disagree": 0, "too_close_to_tell": 1}}, "HSE06-D3(BJ) against r²SCAN+rVV10": {"on_each_member's_sign": {"agree": 2, "disagree": 0}, "on_each_pair's_order": {"agree": 0, "disagree": 0, "too_close_to_tell": 1}, "mean_difference": 0.04, "mean_absolute_difference_as_percent_of_the_mean_size": 4.1, "mean_absolute_difference_in_changes_between_members_as_percent_of_their_mean_size": null}, "rev-vdW-DF2 against r²SCAN+rVV10": {"on_each_member's_sign": {"agree": 2, "disagree": 0}, "on_each_pair's_order": {"agree": 0, "disagree": 0, "too_close_to_tell": 1}, "mean_difference": -0.05, "mean_absolute_difference_as_percent_of_the_mean_size": 5.1, "mean_absolute_difference_in_changes_between_members_as_percent_of_their_mean_size": null}, "ωB97M-V against r²SCAN+rVV10": {"on_each_member's_sign": {"agree": 2, "disagree": 0}, "on_each_pair's_order": {"agree": 0, "disagree": 0, "too_close_to_tell": 1}, "mean_difference": -0.07, "mean_absolute_difference_as_percent_of_the_mean_size": 7.1, "mean_absolute_difference_in_changes_between_members_as_percent_of_their_mean_size": null}, "CCSD(T) on a cluster against r²SCAN+rVV10": {"on_each_member's_sign": {"agree": 2, "disagree": 0}, "on_each_pair's_order": {"agree": 0, "disagree": 0, "too_close_to_tell": 1}, "mean_difference": 0.005, "mean_absolute_difference_as_percent_of_the_mean_size": 0.5, "mean_absolute_difference_in_changes_between_members_as_percent_of_their_mean_size": null}, "RPBE against r²SCAN+rVV10": {"on_each_member's_sign": {"agree": 2, "disagree": 0}, "on_each_pair's_order": {"agree": 0, "disagree": 0, "too_close_to_tell": 1}, "mean_difference": 0.115, "mean_absolute_difference_as_percent_of_the_mean_size": 11.7, "mean_absolute_difference_in_changes_between_members_as_percent_of_their_mean_size": null}}}, {"quantity": "the largest rise on the whole way from the reactants to the products, any desorption included, in eV", "methods_and_checks": ["Plane-wave PAW DFT on slabs in the DFT code, with no zero-point terms. A learned potential proposed the structures, r²SCAN+rVV10 converged them, and any other method is a single point on those. This sort of step hasn't been checked against measurements. Where 17 of our saddles' energies from the gas were set against experiments, mostly for small molecules on silicon and metals, r²SCAN+rVV10 was off by 0.38 eV on average (70% of their mean size), and too low in 16. On the same structures the error was 0.30 eV (55%) in rev-vdW-DF2, 0.28 eV (51%) in RPBE. RPBE has no dispersion term, so can put a state that dispersion binds, as it does a large adsorbed molecule, far too high. The methods' agreement is therefore also counted without it. A value “on a cluster” is a hybrid's on the slab, corrected to the named method on a cluster that is cut from it, and so isn't independent of that hybrid's."], "members": [{"member": "HCOOH", "note": "Its own record lists a doubt.", "r²SCAN+rVV10": 0.99, "CCSD(T) on a cluster": 0.99, "HSE06-D3(BJ)": 1.06, "rev-vdW-DF2": 0.95, "RPBE": 1.15, "ωB97M-V": 0.92}, {"member": "H₂S", "r²SCAN+rVV10": 0.98, "CCSD(T) on a cluster": 0.99, "HSE06-D3(BJ)": 0.99, "rev-vdW-DF2": 0.92, "RPBE": 1.05, "ωB97M-V": 0.91}], "agreement": {"margin": 0.03, "all methods but CCSD(T) on a cluster and RPBE": {"on_each_member's_sign": {"agree": 2, "disagree": 0}, "on_each_pair's_order": {"agree": 0, "disagree": 0, "too_close_to_tell": 1}}, "all methods": {"on_each_member's_sign": {"agree": 2, "disagree": 0}, "on_each_pair's_order": {"agree": 0, "disagree": 0, "too_close_to_tell": 1}}, "HSE06-D3(BJ) against r²SCAN+rVV10": {"on_each_member's_sign": {"agree": 2, "disagree": 0}, "on_each_pair's_order": {"agree": 0, "disagree": 0, "too_close_to_tell": 1}, "mean_difference": 0.04, "mean_absolute_difference_as_percent_of_the_mean_size": 4.1, "mean_absolute_difference_in_changes_between_members_as_percent_of_their_mean_size": null}, "rev-vdW-DF2 against r²SCAN+rVV10": {"on_each_member's_sign": {"agree": 2, "disagree": 0}, "on_each_pair's_order": {"agree": 0, "disagree": 0, "too_close_to_tell": 1}, "mean_difference": -0.05, "mean_absolute_difference_as_percent_of_the_mean_size": 5.1, "mean_absolute_difference_in_changes_between_members_as_percent_of_their_mean_size": null}, "ωB97M-V against r²SCAN+rVV10": {"on_each_member's_sign": {"agree": 2, "disagree": 0}, "on_each_pair's_order": {"agree": 0, "disagree": 0, "too_close_to_tell": 1}, "mean_difference": -0.07, "mean_absolute_difference_as_percent_of_the_mean_size": 7.1, "mean_absolute_difference_in_changes_between_members_as_percent_of_their_mean_size": null}, "CCSD(T) on a cluster against r²SCAN+rVV10": {"on_each_member's_sign": {"agree": 2, "disagree": 0}, "on_each_pair's_order": {"agree": 0, "disagree": 0, "too_close_to_tell": 1}, "mean_difference": 0.005, "mean_absolute_difference_as_percent_of_the_mean_size": 0.5, "mean_absolute_difference_in_changes_between_members_as_percent_of_their_mean_size": null}, "RPBE against r²SCAN+rVV10": {"on_each_member's_sign": {"agree": 2, "disagree": 0}, "on_each_pair's_order": {"agree": 0, "disagree": 0, "too_close_to_tell": 1}, "mean_difference": 0.115, "mean_absolute_difference_as_percent_of_the_mean_size": 11.7, "mean_absolute_difference_in_changes_between_members_as_percent_of_their_mean_size": null}}}, {"quantity": "the saddle's energy from the gas, in eV", "methods_and_checks": ["Plane-wave PAW DFT on slabs in the DFT code, with no zero-point terms. A learned potential proposed the structures, r²SCAN+rVV10 converged them, and any other method is a single point on those. This sort of step hasn't been checked against measurements. Where 17 of our saddles' energies from the gas were set against experiments, mostly for small molecules on silicon and metals, r²SCAN+rVV10 was off by 0.38 eV on average (70% of their mean size), and too low in 16. On the same structures the error was 0.30 eV (55%) in rev-vdW-DF2, 0.28 eV (51%) in RPBE. RPBE has no dispersion term, so can put a state that dispersion binds, as it does a large adsorbed molecule, far too high. The methods' agreement is therefore also counted without it. A value “on a cluster” is a hybrid's on the slab, corrected to the named method on a cluster that is cut from it, and so isn't independent of that hybrid's."], "members": [{"member": "HCOOH", "note": "Its own record lists a doubt.", "r²SCAN+rVV10": 0.07, "CCSD(T) on a cluster": 0.2, "HSE06-D3(BJ)": 0.13, "rev-vdW-DF2": 0.08, "RPBE": 0.87, "ωB97M-V": 0.11}, {"member": "H₂S", "r²SCAN+rVV10": 0.47, "CCSD(T) on a cluster": 0.61, "HSE06-D3(BJ)": 0.4, "rev-vdW-DF2": 0.44, "RPBE": 1.05, "ωB97M-V": 0.52}], "agreement": {"margin": 0.03, "all methods but CCSD(T) on a cluster and RPBE": {"on_each_member's_sign": {"agree": 2, "disagree": 0}, "on_each_pair's_order": {"agree": 1, "disagree": 0}}, "all methods": {"on_each_member's_sign": {"agree": 2, "disagree": 0}, "on_each_pair's_order": {"agree": 1, "disagree": 0}}, "HSE06-D3(BJ) against r²SCAN+rVV10": {"on_each_member's_sign": {"agree": 2, "disagree": 0}, "on_each_pair's_order": {"agree": 1, "disagree": 0}, "mean_difference": -0.005, "mean_absolute_difference_as_percent_of_the_mean_size": 24.1, "mean_absolute_difference_in_changes_between_members_as_percent_of_their_mean_size": 32.5}, "rev-vdW-DF2 against r²SCAN+rVV10": {"on_each_member's_sign": {"agree": 2, "disagree": 0}, "on_each_pair's_order": {"agree": 1, "disagree": 0}, "mean_difference": -0.01, "mean_absolute_difference_as_percent_of_the_mean_size": 7.4, "mean_absolute_difference_in_changes_between_members_as_percent_of_their_mean_size": 10.0}, "ωB97M-V against r²SCAN+rVV10": {"on_each_member's_sign": {"agree": 2, "disagree": 0}, "on_each_pair's_order": {"agree": 1, "disagree": 0}, "mean_difference": 0.045, "mean_absolute_difference_as_percent_of_the_mean_size": 16.7, "mean_absolute_difference_in_changes_between_members_as_percent_of_their_mean_size": 2.5}, "CCSD(T) on a cluster against r²SCAN+rVV10": {"on_each_member's_sign": {"agree": 2, "disagree": 0}, "on_each_pair's_order": {"agree": 1, "disagree": 0}, "mean_difference": 0.135, "mean_absolute_difference_as_percent_of_the_mean_size": 50.0, "mean_absolute_difference_in_changes_between_members_as_percent_of_their_mean_size": 2.5}, "RPBE against r²SCAN+rVV10": {"on_each_member's_sign": {"agree": 2, "disagree": 0}, "on_each_pair's_order": {"agree": 1, "disagree": 0}, "mean_difference": 0.69, "mean_absolute_difference_as_percent_of_the_mean_size": 255.6, "mean_absolute_difference_in_changes_between_members_as_percent_of_their_mean_size": 55.0}}}, {"quantity": "the adsorption energy, in eV", "methods_and_checks": ["Plane-wave PAW DFT on slabs in the DFT code, with no zero-point terms. A learned potential proposed the structures, r²SCAN+rVV10 converged them, and any other method is a single point on those. This sort of step hasn't been checked against measurements. Where 17 of our saddles' energies from the gas were set against experiments, mostly for small molecules on silicon and metals, r²SCAN+rVV10 was off by 0.38 eV on average (70% of their mean size), and too low in 16. On the same structures the error was 0.30 eV (55%) in rev-vdW-DF2, 0.28 eV (51%) in RPBE. RPBE has no dispersion term, so can put a state that dispersion binds, as it does a large adsorbed molecule, far too high. The methods' agreement is therefore also counted without it. A value “on a cluster” is a hybrid's on the slab, corrected to the named method on a cluster that is cut from it, and so isn't independent of that hybrid's."], "members": [{"member": "HCOOH", "note": "Its own record lists a doubt.", "r²SCAN+rVV10": -0.93, "CCSD(T) on a cluster": -0.79, "HSE06-D3(BJ)": -0.93, "rev-vdW-DF2": -0.87, "RPBE": -0.28, "ωB97M-V": -0.81}, {"member": "H₂S", "r²SCAN+rVV10": -0.44, "CCSD(T) on a cluster": -0.38, "HSE06-D3(BJ)": -0.52, "rev-vdW-DF2": -0.44, "RPBE": 0.01, "ωB97M-V": -0.38}], "agreement": {"margin": 0.03, "all methods but CCSD(T) on a cluster and RPBE": {"on_each_member's_sign": {"agree": 2, "disagree": 0}, "on_each_pair's_order": {"agree": 1, "disagree": 0}}, "all methods": {"on_each_member's_sign": {"agree": 1, "disagree": 0, "too_close_to_tell": 1}, "on_each_pair's_order": {"agree": 1, "disagree": 0}}, "HSE06-D3(BJ) against r²SCAN+rVV10": {"on_each_member's_sign": {"agree": 2, "disagree": 0}, "on_each_pair's_order": {"agree": 1, "disagree": 0}, "mean_difference": -0.04, "mean_absolute_difference_as_percent_of_the_mean_size": 5.8, "mean_absolute_difference_in_changes_between_members_as_percent_of_their_mean_size": 16.3}, "rev-vdW-DF2 against r²SCAN+rVV10": {"on_each_member's_sign": {"agree": 2, "disagree": 0}, "on_each_pair's_order": {"agree": 1, "disagree": 0}, "mean_difference": 0.03, "mean_absolute_difference_as_percent_of_the_mean_size": 4.4, "mean_absolute_difference_in_changes_between_members_as_percent_of_their_mean_size": 12.2}, "ωB97M-V against r²SCAN+rVV10": {"on_each_member's_sign": {"agree": 2, "disagree": 0}, "on_each_pair's_order": {"agree": 1, "disagree": 0}, "mean_difference": 0.09, "mean_absolute_difference_as_percent_of_the_mean_size": 13.1, "mean_absolute_difference_in_changes_between_members_as_percent_of_their_mean_size": 12.2}, "CCSD(T) on a cluster against r²SCAN+rVV10": {"on_each_member's_sign": {"agree": 2, "disagree": 0}, "on_each_pair's_order": {"agree": 1, "disagree": 0}, "mean_difference": 0.1, "mean_absolute_difference_as_percent_of_the_mean_size": 14.6, "mean_absolute_difference_in_changes_between_members_as_percent_of_their_mean_size": 16.3}, "RPBE against r²SCAN+rVV10": {"on_each_member's_sign": {"agree": 1, "disagree": 0, "too_close_to_tell": 1}, "on_each_pair's_order": {"agree": 1, "disagree": 0}, "mean_difference": 0.55, "mean_absolute_difference_as_percent_of_the_mean_size": 80.3, "mean_absolute_difference_in_changes_between_members_as_percent_of_their_mean_size": 40.8}}}, {"quantity": "the reaction energy, in eV", "methods_and_checks": ["Plane-wave PAW DFT on slabs in the DFT code, with no zero-point terms. A learned potential proposed the structures, r²SCAN+rVV10 converged them, and any other method is a single point on those. This sort of step hasn't been checked against measurements. Where 17 of our saddles' energies from the gas were set against experiments, mostly for small molecules on silicon and metals, r²SCAN+rVV10 was off by 0.38 eV on average (70% of their mean size), and too low in 16. On the same structures the error was 0.30 eV (55%) in rev-vdW-DF2, 0.28 eV (51%) in RPBE. RPBE has no dispersion term, so can put a state that dispersion binds, as it does a large adsorbed molecule, far too high. The methods' agreement is therefore also counted without it. A value “on a cluster” is a hybrid's on the slab, corrected to the named method on a cluster that is cut from it, and so isn't independent of that hybrid's."], "members": [{"member": "HCOOH", "note": "Its own record lists a doubt.", "r²SCAN+rVV10": -0.56, "CCSD(T) on a cluster": -0.6, "HSE06-D3(BJ)": -0.48, "rev-vdW-DF2": -0.48, "RPBE": -0.28, "ωB97M-V": -0.59}, {"member": "H₂S", "r²SCAN+rVV10": 0.07, "HSE06-D3(BJ)": -0.03, "rev-vdW-DF2": 0.06, "RPBE": 0.08, "ωB97M-V": 0.19}], "agreement": {"margin": 0.03, "all methods but CCSD(T) on a cluster and RPBE": {"on_each_member's_sign": {"agree": 1, "disagree": 0, "too_close_to_tell": 1}, "on_each_pair's_order": {"agree": 1, "disagree": 0}}, "all methods": {"on_each_member's_sign": {"agree": 1, "disagree": 0, "too_close_to_tell": 1}, "on_each_pair's_order": {"agree": 1, "disagree": 0}}, "HSE06-D3(BJ) against r²SCAN+rVV10": {"on_each_member's_sign": {"agree": 1, "disagree": 0, "too_close_to_tell": 1}, "on_each_pair's_order": {"agree": 1, "disagree": 0}, "mean_difference": -0.01, "mean_absolute_difference_as_percent_of_the_mean_size": 28.6, "mean_absolute_difference_in_changes_between_members_as_percent_of_their_mean_size": 28.6}, "rev-vdW-DF2 against r²SCAN+rVV10": {"on_each_member's_sign": {"agree": 2, "disagree": 0}, "on_each_pair's_order": {"agree": 1, "disagree": 0}, "mean_difference": 0.035, "mean_absolute_difference_as_percent_of_the_mean_size": 14.3, "mean_absolute_difference_in_changes_between_members_as_percent_of_their_mean_size": 14.3}, "ωB97M-V against r²SCAN+rVV10": {"on_each_member's_sign": {"agree": 2, "disagree": 0}, "on_each_pair's_order": {"agree": 1, "disagree": 0}, "mean_difference": 0.045, "mean_absolute_difference_as_percent_of_the_mean_size": 23.8, "mean_absolute_difference_in_changes_between_members_as_percent_of_their_mean_size": 23.8}, "RPBE against r²SCAN+rVV10": {"on_each_member's_sign": {"agree": 2, "disagree": 0}, "on_each_pair's_order": {"agree": 1, "disagree": 0}, "mean_difference": 0.145, "mean_absolute_difference_as_percent_of_the_mean_size": 46.0, "mean_absolute_difference_in_changes_between_members_as_percent_of_their_mean_size": 42.9}}}]}